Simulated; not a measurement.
{"material": "amorphous Fe₆₂B₂₆Mo₁₂", "nominal_atomic_percent": {"B": 26.0, "Fe": 62.0, "Mo": 12.0}, "how_its_cells_were_made": "The learned potential PET-OMat-S 1.0 cooled 4 melts of about 100 atoms (starting temperature 2700 to 3400 K) at 75 to 94 K/ps, with its pressure corrected to DFT's, to 45% of their starting temperature, and then to 300 K in a few ps. VASP, in r²SCAN at one k-point, with collinear spin from a ferromagnetic start, then relaxed each glass's atoms and volume at 0 K. So fast a quench leaves more disorder than a real glass has, and the composition may really crystallise or unmix.", "cell": "Number 3 of 4. One cell's values scatter about the glass's.", "atoms_in_the_cell": {"B": 26, "Fe": 62, "Mo": 12}, "structure": {"method": "A learned potential's quench, relaxed in r²SCAN by VASP.", "cubic_cell_side_angstrom": 10.213, "positions_angstrom": {"B": [[0.53, 8.62, 9.12], [5.12, 9.83, 6.33], [9.3, 0.43, 4.27], [2.24, 6.9, 6.23], [8.96, 5.33, 0.51], [2.81, 6.8, 1.05], [9.39, 0.12, 9.37], [4.43, 7.08, 8.52], [5.22, 1.4, 8.83], [1.94, 9.95, 3.52], [4.18, 4.48, 3.39], [7.49, 8.58, 7.92], [7.16, 3.03, 1.69], [2.89, 7.12, 7.8], [2.07, 4.03, 10.16], [6.12, 0.51, 10.1], [7.85, 8.42, 1.5], [7.35, 4.4, 0.54], [10.2, 1.1, 0.49], [7.54, 5.48, 6.65], [0.2, 3.27, 7.31], [7.05, 2.52, 5.33], [0.2, 3.22, 2.88], [5.21, 4.94, 4.79], [1.36, 5.87, 5.04], [9.01, 9.06, 5.2]], "Fe": [[3.18, 4.84, 1.43], [1.51, 6.66, 2.96], [10.04, 1.14, 2.59], [4.24, 5.51, 7.04], [5.57, 4.53, 1.61], [1.91, 2.19, 6.29], [9.26, 6.97, 1.97], [9.69, 5.1, 6.35], [1.87, 9.05, 7.18], [0.88, 6.94, 7.94], [8.59, 7.08, 4.32], [1.84, 1.83, 3.77], [9.46, 9.19, 7.47], [9.41, 2.29, 9.15], [8.2, 2.88, 7.11], [5.83, 0.93, 4.47], [6.72, 6.87, 2.87], [3.73, 2.63, 2.43], [3.39, 5.83, 4.9], [8.11, 4.81, 2.48], [2.81, 5.73, 9.33], [1.45, 2.58, 1.19], [4.05, 3.13, 7.81], [2.82, 8.38, 9.59], [6.92, 8.94, 6.05], [9.16, 3.14, 1.06], [7.15, 6.58, 0.51], [5.79, 1.52, 1.95], [0.92, 7.09, 0.37], [1.29, 0.34, 9.22], [0.35, 7.63, 5.56], [2.01, 4.19, 3.68], [9.06, 7.14, 9.26], [4.75, 7.04, 0.38], [2.93, 8.56, 2.0], [0.73, 10.17, 5.31], [6.63, 2.63, 9.8], [7.6, 0.69, 8.31], [6.08, 4.03, 6.62], [7.63, 8.98, 9.79], [3.89, 0.31, 2.93], [3.43, 0.67, 7.83], [5.11, 8.73, 4.16], [0.19, 8.78, 3.3], [1.71, 0.24, 1.5], [9.9, 9.12, 0.87], [10.2, 1.15, 7.32], [1.89, 4.61, 6.74], [5.79, 1.48, 6.83], [0.58, 4.86, 1.57], [6.16, 6.63, 5.39], [2.56, 8.2, 4.51], [8.15, 0.78, 5.84], [4.23, 7.98, 6.43], [6.41, 6.83, 7.88], [10.0, 5.13, 3.95], [3.96, 3.0, 10.17], [7.71, 4.55, 4.87], [6.07, 3.4, 3.64], [8.55, 7.17, 6.78], [8.0, 2.06, 3.41], [1.84, 2.64, 8.65]], "Mo": [[5.35, 9.22, 8.56], [3.37, 0.36, 5.33], [8.04, 0.75, 1.01], [3.82, 0.59, 0.27], [5.38, 4.97, 9.33], [0.3, 4.75, 9.09], [7.95, 4.79, 8.7], [7.63, 9.54, 3.37], [9.93, 2.68, 5.03], [4.3, 6.68, 2.88], [5.67, 9.07, 1.4], [3.99, 3.04, 5.2]]}}, "density": {"method": "The volume that VASP's r²SCAN gave after the learned potential's quench.", "known_error": "Against 31 measured amorphous metals it was 3% high on average, and its root-mean-square error in a change was 9%.", "g_per_cm3": 7.63}}